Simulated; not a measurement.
{"formula": "Ag8SnSe6", "space_group": "Pmn2_1", "property": "relaxed structure and ground state", "method": {"name": "vdW-DF3-opt2", "program": "VASP 6.6.1", "in_general": "The crystal is relaxed with density functional theory in VASP, a plane-wave PAW code, using vdW-DF3-opt2, a nonlocal van der Waals functional, with spin. DFT starts from a learned potential's guess (PET-MAD or PET-OMat) where that lies near the starting structure, and from the starting structure too where the guess goes far. A few collinear magnetic orders are tried wherever a moment survives, and the relaxation keeps the starting symmetry unless such an order lowers it. All this is at 0 K, for perfectly ordered crystals, without zero-point energy, spin–orbit coupling or a Hubbard U. VASP gives the energies, forces and stresses, and our own optimiser moves the atoms and the cell, with the stress corrected for the finite cutoff."}, "structure": {"cell": {"a": 8.041, "b": 7.762, "c": 10.951}, "sites": [["Ag", "2a", 0, 0.1287, 0], ["Ag", "2a", 0, 0.2146, 0.4269], ["Ag", "4b", 0.2118, 0.6711, 0.0961], ["Ag", "4b", 0.2122, 0.6075, 0.8224], ["Ag", "4b", 0.1909, 0.0422, 0.2209], ["Sn", "2a", 0, 0.7485, 0.474], ["Se", "2a", 0, 0.3279, 0.1976], ["Se", "2a", 0, 0.4938, 0.6216], ["Se", "2a", 0, 0.7978, 0.9469], ["Se", "2a", 0, 1.0083, 0.6146], ["Se", "4b", 0.2381, 0.2501, 0.8441]], "relaxed_in": "vdW-DF3-opt2", "starting_structure": "a measured one from the Crystallography Open Database", "before_relaxation": {"space_group": "Pmn2_1", "cell": {"a": 7.917, "b": 7.822, "c": 11.045}, "sites": [["Ag", "2a", 0, 0.1106, 0], ["Ag", "2a", 0, 0.2229, 0.4368], ["Ag", "4b", 0.1839, 0.6562, 0.1106], ["Ag", "4b", 0.2044, 0.6023, 0.8099], ["Ag", "4b", 0.2058, 0.0287, 0.2284], ["Sn", "2a", 0, 0.7501, 0.4726], ["Se", "2a", 0, 0.303, 0.1999], ["Se", "2a", 0, 0.497, 0.6628], ["Se", "2a", 0, 0.784, 0.9569], ["Se", "2a", 0, 0.992, 0.6109], ["Se", "4b", 0.2387, 0.2485, 0.8506]]}}, "values": {"volume_Å3_per_atom": 22.78, "density_g_per_cm3": 7.07, "formation_energy_eV_per_atom": -0.106, "band_gap_eV": 0.0, "magnetic_order": "none"}, "measured": ["Measured at an unlisted temperature: a = 7.917 Å, b = 7.822 Å and c = 11.045 Å (Gulay et al., Journal of Alloys and Compounds, 2002; COD 1509989). The relaxed volume is 0.1% smaller. In the measured cell, the relaxed fractional coordinates put the farthest atom 0.39 Å from its measured place. One Ag atom's nearest neighbours in the measured crystal include Se at 2.44 Å, and in the relaxed one those two lie 2.92 Å apart."], "notes_on_the_results": {"notes": ["Relaxed Ag₈SnSe₆: space group Pmn2_1, 30 atoms in the primitive cell, 22.78 Å³ per atom, 7.07 g/cm³", "Neighbours: Ag1 has 4 Se (1 at 2.63, 1 at 2.66 and 2 at 2.73 Å) and 2 Ag at 2.94 Å [AgSe₄, with angles of 89, 101, 108 and 138°]. Ag2 has 3 Se (1 at 2.60, 1 at 2.66 and 1 at 3.04 Å) and 6 Ag (2 at 2.93, 2 at 3.04 and 2 at 3.10 Å). Ag3 has 5 Se (3 at 2.56 to 2.81 and 2 at 3.35 to 3.41 Å) and 5 Ag at 3.04 to 3.41 Å. Ag4 has 4 Se at 2.64 to 2.92 Å and 5 Ag at 2.93 to 3.41 Å. Ag5 has 3 Se (1 at 2.70, 1 at 2.71 and 1 at 2.77 Å) and 5 Ag at 2.94 to 3.19 Å. Sn has 4 Se (3 at 2.54 and 1 at 2.55 Å) [SnSe₄ tetrahedron, angles 103 to 112°]. Se1 has 8 Ag (6 at 2.66 to 2.73 and 2 at 3.35 Å). Se2 has 1 Sn at 2.55 Å and 5 Ag (2 at 2.66, 2 at 2.92 and 1 at 3.04 Å). Se3 has 5 Ag (2 at 2.56, 1 at 2.63 and 2 at 2.64 Å). Se4 has 1 Sn at 2.54 Å and 5 Ag (1 at 2.60, 2 at 2.77 and 2 at 3.41 Å). Se5 has 1 Sn at 2.54 Å and 4 Ag at 2.70 to 2.81 Å. The shortest Ag–Sn distance is 3.65 Å.", "DFT ends in this structure both from the starting structure and from a learned potential's guess.", "Formation energy: −0.106 eV per atom, from fcc Ag (space group Fm-3m), white Sn (space group I4_1/amd; vdW-DF3-opt2 puts this form 13 meV per atom lower than grey Sn) and trigonal Se (space group P3_121).", "Magnetism: no moments. No lower state came from starting with parallel spins.", "Band gap (vdW-DF3-opt2): none, as the valence and conduction bands overlap, by at least 0.03 eV. The density of states at the Fermi level, averaged over about 0.1 eV, is under 0.02 per eV per atom."]}, "run_times": {"this_calculation": ["The learned potential PET-MAD, first guess at the structure, which DFT may not use (30 atoms): 13 s on 4 vCPUs (AMD EPYC).", "VASP, vdW-DF3-opt2 single point, 5 runs (30 atoms): from 3.2 min (8 k-points, spin-polarised, light settings) to 8.9 min (72 k-points) on 32 vCPUs (AMD EPYC), summing to 32 min.", "The learned potential PET-OMat, finite-difference Hessian to precondition DFT's relaxation, 2 runs (30 atoms): 9 to 14 s each on 4 vCPUs.", "VASP, vdW-DF3-opt2 relaxation, 2 runs (30 atoms): 27 min (36 k-points, 5 steps) and 46 min (18 k-points, 13 steps) on 32 vCPUs (AMD EPYC).", "VASP, vdW-DF3-opt2 single point with band energies (30 atoms, 72 k-points, bands at 215 k-points): 77 min on 32 vCPUs (AMD EPYC).", "Together these used 98 vCPU-hours."]}}